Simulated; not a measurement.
{"formula": "Sr3Co2O4Cl2", "space_group": "I4/mmm", "property": "orbital make-up of the electronic states", "method": {"name": "r²SCAN+U (U = 2.3 eV on Co), with Löwdin's projections of the states", "program": "our DFT code", "known_error": "In our tests on eleven compounds of Cr to Ni, VASP's U, which acts on other orbitals than our DFT code's, gave the d states 1 to 9 points more of the valence edge, in one made the lowest empty state another band's, and moved the d states' centre up by up to 0.4 eV and the anion's p down by up to 0.6 in the five where those were compared, while another choice of orbitals often changes a share by 10 to 60% of itself."}, "notes": ["Our DFT code projects the states on free atoms' orbitals, made orthogonal by Löwdin's method, and our own script averages over energy, so counts and shares are approximate.", "A shell's centre is the mean energy of the middle 80% of its filled states, over all its element's atoms, and its marks are the means around their 10% and 90% points. Its count includes its share of the bonds, so a formally empty shell has one too.", "What a shell has below the lowest energy that is counted, as in the 2s bands of N, O and F, is left out, so its count can be short.", "Energies are from the valence-band top, and states are counted down to −12 eV. A shell may have gaps between its marks, so its centre is a mean and needn't be a level. Weight in a distant band can pull a mark far out, and the centre too.", "The U lowers the filled states of the shell that it acts on and raises the empty ones, so these figures depend on its size.", "The shares of the highest filled and the lowest empty state are means over any states that are degenerate with them. Those within 0.3 eV can differ, since a flatter band nearby can outweigh that state.", "The rest of the states lies in shells that aren't named, such as most elements' outer s, or in no orbital, as between the atoms. Most metals' empty p shells aren't projected on, so their neighbours' counts and shares take in part of that weight.", "The empty d shell of Sr is projected on for the shares, and not for the counts.", "The d shell of Sr is wide enough to take in part of the neighbours' states, so its weight in the filled states can be too high.", "The remaining notes are on the crystal's structure and ground state.", "In our tests on oxides, the gap in r²SCAN with a U missed measured ones by 0.5 eV on average, and was about as often too wide as too narrow.", "r²SCAN+U can choose the wrong magnetic order, or give one to a crystal that really has none."], "caution": "The crystal's structure or ground state is in some doubt; see the notes after the results.", "values": {"filled_shells": {"Co 3d": {"electrons_per_atom": 7.2, "centre_eV": -3.36, "lower_mark_eV": -5.5, "upper_mark_eV": -0.7}, "O 2p": {"electrons_per_atom": 5.3, "centre_eV": -2.66, "lower_mark_eV": -5.1, "upper_mark_eV": -0.9}, "Cl 3p": {"electrons_per_atom": 5.7, "centre_eV": -3.78, "lower_mark_eV": -4.8, "upper_mark_eV": -2.7}}, "shares_within_0.3_eV_of_the_valence_band_top_percent": {"O 2p": 57, "Co 3d": 35, "Cl 3p": 2, "Sr 4d": 1, "the rest": 5}, "shares_within_0.3_eV_of_the_conduction_band_bottom_percent": {"Co 3d": 55, "Sr 4d": 17, "O 2p": 11, "Cl 3p": 1, "the rest": 16}, "shares_of_the_highest_filled_state_percent": {"O 2p": 70, "Co 3d": 27, "the rest": 3}, "shares_of_the_lowest_empty_state_percent": {"Co 3d": 46, "Sr 4d": 20, "O 2p": 10, "Cl 3p": 1, "the rest": 23}}, "structure": {"cell": {"a": 4.013, "c": 22.365}, "sites": [["Sr", "2a", 0, 0, 0], ["Sr", "4e", 0, 0, 0.1505], ["Co", "4e", 0, 0, 0.4249], ["O", "8g", 0, 0.5, 0.0768], ["Cl", "4e", 0, 0, 0.2973]], "relaxed_in": "r²SCAN+U (U = 2.3 eV on Co)", "starting_structure": "a calculated one from the Materials Project"}, "ground_state": {"method": "r²SCAN+U", "program": "our DFT code", "energy_above_hull_meV_per_atom": 26, "magnetic_order": "antiferromagnetic"}, "notes_on_the_results": {"notes": ["The remaining notes are on the crystal's structure and ground state.", "The electrons with a U may settle in several states, and this is the lowest that a search found in this cell."]}, "run_times": {"this_property": ["Our DFT code, r²SCAN+U single point with density of states, 2 runs (22 atoms, 5×5×5 k-mesh, 10×10×10 k-mesh for the density of states, spin-polarised): 4.6 min each on 16 vCPUs (AMD EPYC).", "Of these, the runs added for the analysis of the shells (methods run: r²SCAN+U) used 73 vCPU-minutes.", "Of these, the runs added for the analysis of the band edges (methods run: r²SCAN+U) used 74 vCPU-minutes.", "A calculation may also rest on runs that weren't added for it."]}}